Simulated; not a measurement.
{"formula": "LiLa2Rh4P3", "space_group": "P-4m2", "property": "electric field gradients and quadrupole couplings", "method": {"name": "r²SCAN", "program": "dft", "known_error": "In our tests on 74 crystals, 83 quadrupole couplings of various elements lay typically 10% from the measured ones, and within 25% four times in five, though small ones can be far off."}, "notes": ["The gradients are for atoms at rest. Vzz is the tensor's principal value of largest size. A coupling is the size of eQVzz/h, for the isotope's tabulated quadrupole moment Q (Stone, IAEA, INDC(NDS)-0833, 2021). A site's number counts its element's sites in the structure's order."], "values": {"sites": {"Li": {"Vzz_1e21_V_per_m2": 0.09, "asymmetry": 0.0, "isotope": "7Li", "quadrupole_coupling_size_MHz": 0.091, "highest_NQR_line_MHz": 0.046}, "La": {"Vzz_1e21_V_per_m2": -6.68, "asymmetry": 0.32, "Vzz_axis": "at right angles to c", "isotope": "139La", "quadrupole_coupling_size_MHz": 33.3, "highest_NQR_line_MHz": 7.05}, "Rh1": {"Vzz_1e21_V_per_m2": -4.8, "asymmetry": 0.0}, "Rh2": {"Vzz_1e21_V_per_m2": -2.8, "asymmetry": 0.0}, "Rh3": {"Vzz_1e21_V_per_m2": 19.6, "asymmetry": 0.29}, "P1": {"Vzz_1e21_V_per_m2": 1.11, "asymmetry": 0.0}, "P2": {"Vzz_1e21_V_per_m2": -1.86, "asymmetry": 0.53}}}, "structure": {"cell": {"a": 4.081, "c": 10.038}, "sites": [["Li", "1a", 0, 0, 0], ["La", "2g", 0, 0.5, 0.2423], ["Rh", "1c", 0.5, 0.5, 0.5], ["Rh", "1d", 0, 0, 0.5], ["Rh", "2g", 0, 0.5, 0.8664], ["P", "1b", 0.5, 0.5, 0], ["P", "2g", 0, 0.5, 0.6332]], "relaxed_in": "r²SCAN", "starting_structure": "a calculated one from the Alexandria database"}, "ground_state": {"method": "r²SCAN", "program": "dft", "energy_above_hull_meV_per_atom": 6, "magnetic_order": "none"}, "notes_on_the_results": {"notes": ["At Li, Rh1, Rh2, Rh3, P1 and P2, a coarser mesh of k-points may change the gradient by up to a quarter, or by 0.04 × 10²¹ V/m² where it is small."]}, "run_times": {"this_property": ["r²SCAN single point with electric field gradients (10 atoms, 2,312 k-points): 13 s on 16 vCPUs (AMD EPYC).", "r²SCAN single point with electric field gradients (10 atoms, 1,152 k-points): 31 s on 4 vCPUs (AMD EPYC).", "Together these used 5.5 vCPU-minutes."]}}